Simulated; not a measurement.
{"material": "Fm-3m Ag(100) on Fm-3m LuS(100)", "family": "joints between two conductors", "design": {"substrate": "LuS", "film": "Ag", "fit": 1}, "method": "One abrupt interface between two stoichiometric slabs in vacuum, at 0 K, with the film strained to the substrate. Indices are on the axes of each space group's standard setting. Each crystal was relaxed beforehand in r²SCAN+rVV10 in VASP. The learned potential PET-MAD ranked its faces and endings, and with D3 chose the arrangement, and but for magnetic metals and some other magnets set the film's thinning and inner displacements and each slab's far face, which DFT holds as they are. r²SCAN+rVV10 in our DFT code (PAW, 480 eV, dipole correction) relaxed up to 6 Å on each side of the interface, and the same atoms of each slab alone, for up to three pairs of endings. The values are those of the pair with the highest work of separation less the cost of its two cuts, which is the potential's less what the bare slabs gain in DFT.", "check_against_measurements": {"summary": "The works were compared with published values for 30 pairs. The 6 pairs of solid elements, whose values rest on estimated surface energies, were 0.27 J/m² off (root mean square), but the 24 of a metal on a carbide, nitride or boride, mostly measured as liquid drops and then raised by 28% (the median by which the solid metals' calculated surface energies exceed their liquids' measured surface tensions), were 1.3 J/m² too high on average, and their differences hardly beat predicting none (1.15 against 1.26 J/m²). The work functions of 41 faces, nearly all of elements, were 0.31 eV off, and 0.11 eV too low on average. Works between other compounds, and the distance, are unchecked. About a fifth of the library was added after this comparison: most of its magnets, ordered alloys and semimetals, every crystal of over 24 atoms, and those with Pr, Nd or a noble gas.", "properties": {"work of separation": {"bar": "missed, with an error in a change of 1.18 J/m², against a bar of 0.45 and 1.44 for predicting no change", "least_change_taken_as_resolved": "1.45 J/m²"}, "contact potential": {"bar": "missed, with an error in a change of 0.41 eV, against a bar of 0.30 and 0.82 for predicting no change", "least_change_taken_as_resolved": "0.45 eV"}}}, "known_limit": "Where our DFT code holds a lanthanide's 4f shell in the core, it uses pslibrary's PAW files with an added f projector. That projector was set by agreement with VASP, so a repeat in VASP isn't wholly independent.", "warnings": ["The 4f electrons of Lu are held in the core, as for a trivalent atom, by pslibrary's PAW files with an added f projector that was set by agreement with VASP.", "Nothing tests how far the two crystals would react in time, or whether this interface could be grown. Other faces, endings or oxygen contents can give very different values."], "substrate": {"formula": "LuS", "space_group": "Fm-3m", "lattice_lengths_A": [5.339, 5.339, 5.339], "face": "(100)", "cells_in_the_ending": 1, "outer_planes_before_relaxing": "LuS, LuS at 2.7 Å", "on_the_relaxed_bare_face": "each element's outermost atom lies at a depth of 0.0 Å for S and 0.4 Å for Lu", "bare_work_function_eV": 2.39}, "film": {"formula": "Ag", "space_group": "Fm-3m", "lattice_lengths_A": [4.083, 4.083, 4.083], "face": "(100)", "cells_in_the_ending": 1, "outer_planes_before_relaxing": "Ag, Ag at 2.0 Å", "note": "The lattice lengths are the unstrained crystal's, and the bare levels the strained film's.", "bare_work_function_eV": 4.27}, "fit": "9 cells of Ag(100) on 5 of LuS(100), with [01-1] along [01-3], in 71.3 Å² and 104 atoms; the film is strained by −2.5% and −2.5% in the plane and +3.4% along its normal", "values": {"work_of_separation_J_per_m2": 1.43, "shortest_distance_across_A": 2.9, "contact_potential_eV": 1.88}, "standard_errors": {}, "definitions": {"work_of_separation_J_per_m2": "The energy to part the interface into two relaxed slabs, with the film still strained.", "shortest_distance_across_A": "The shortest distance between an atom of the substrate and one of the film.", "contact_potential_eV": "The film's work function less the substrate's, on the bare faces that join."}, "search": ["the learned potential PET-MAD, with D3's dispersion, relaxed 32 placings, and has a work of separation of 1.52 J/m² for this one", "LuS ends, before relaxing and in one cell of its face, in LuS, LuS at 2.7 Å"], "other_endings": [], "bonding": "shortest distance across 2.90 Å (Ag–Lu, the film's atom first); contacts within 1.17 times their covalent radii and 0.7 Å of both atoms' shortest: Ag–Lu 18.2 per nm² at 2.90–3.70 Å, Ag–S 5.6 per nm² at 2.90 Å", "structure": {"cell_A": [[3.776, 7.551, 0.0], [-7.551, 3.776, 0.0], [0.0, 0.0, 38.4]], "symbols": "Lu S Lu S Lu S Lu S Lu S Lu S Lu S Lu S Lu S Lu S Lu S Lu S Lu S Lu S Lu S Lu S Lu S Lu S Lu S Lu S Lu S Lu S Lu S Lu S Lu S Ag Ag Ag Ag Ag Ag Ag Ag Ag Ag Ag Ag Ag Ag Ag Ag Ag Ag Ag Ag Ag Ag Ag Ag Ag Ag Ag Ag Ag Ag Ag Ag Ag Ag Ag Ag Ag Ag Ag Ag Ag Ag Ag Ag Ag Ag Ag Ag Ag Ag Ag Ag Ag Ag", "substrate_atoms": 50, "positions_from_the_learned_potential_A": [[-3.77, 3.77, 7.39], [-1.89, 5.66, 7.07], [-1.89, 5.66, 9.89], [-3.78, 3.78, 9.96], [-3.78, 3.78, 12.59], [-1.89, 5.66, 12.59], [-1.89, 5.66, 15.23], [-3.77, 3.78, 15.34], [-3.76, 3.81, 18.19], [-1.89, 5.68, 17.87], [-3.77, 7.55, 7.39], [-1.89, 9.44, 7.07], [-1.89, 9.44, 9.89], [-3.78, 7.55, 9.96], [-3.78, 7.55, 12.59], [-1.89, 9.44, 12.59], [-1.89, 9.44, 15.22], [-3.78, 7.55, 15.34], [-3.81, 7.57, 18.19], [-1.87, 9.44, 17.88], [-3.77, 11.32, 7.39], [-5.66, 5.66, 7.07], [-5.66, 5.66, 9.89], [-0.0, 0.0, 9.96], [0.0, 0.0, 12.59], [-5.66, 5.66, 12.59], [-5.66, 5.66, 15.21], [3.77, 7.55, 15.34], [-3.75, 11.3, 18.18], [-5.67, 5.66, 17.83], [0.0, 3.77, 7.39], [1.89, 5.66, 7.07], [1.89, 5.66, 9.89], [-0.0, 3.78, 9.96], [0.0, 3.78, 12.59], [1.89, 5.66, 12.59], [1.89, 5.66, 15.23], [-0.0, 3.78, 15.34], [-0.02, 3.74, 18.18], [1.87, 5.66, 17.88], [0.0, 7.55, 7.39], [-1.89, 1.89, 7.07], [-1.89, 1.89, 9.89], [-0.0, 7.55, 9.96], [0.0, 7.55, 12.59], [-1.89, 1.89, 12.59], [-1.89, 1.89, 15.23], [0.0, 7.55, 15.33], [-0.0, 7.55, 18.13], [-1.89, 1.87, 17.88], [-0.63, 3.14, 31.33], [-2.52, 2.51, 29.25], [-0.62, 3.15, 27.13], [-2.52, 2.52, 25.02], [-0.62, 3.17, 22.9], [-2.57, 2.55, 20.76], [0.63, 5.66, 31.33], [-1.26, 5.03, 29.25], [0.63, 5.66, 27.13], [-1.25, 5.03, 25.02], [0.66, 5.66, 22.92], [-1.18, 5.02, 20.75], [1.89, 8.18, 31.33], [-0.0, 7.55, 29.25], [1.89, 8.18, 27.13], [0.0, 7.55, 25.02], [1.89, 8.22, 22.93], [-0.0, 7.57, 20.96], [-5.66, 5.66, 31.33], [-0.0, 1.25, 29.25], [-5.66, 5.66, 27.13], [0.0, 1.26, 25.02], [-5.66, 5.66, 22.94], [-0.01, 1.34, 20.83], [-4.41, 8.18, 31.33], [1.26, 3.77, 29.25], [-4.4, 8.18, 27.13], [1.27, 3.78, 25.02], [-4.38, 8.18, 22.91], [1.35, 3.79, 20.83], [-3.15, 10.69, 31.33], [2.52, 6.29, 29.25], [-3.14, 10.7, 27.13], [2.52, 6.29, 25.02], [-3.17, 10.69, 22.9], [2.53, 6.36, 20.75], [-3.15, 4.4, 31.33], [-5.03, 3.77, 29.25], [-3.14, 4.4, 27.13], [-5.04, 3.77, 25.02], [-3.14, 4.38, 22.91], [-5.11, 3.75, 20.83], [-1.89, 6.92, 31.33], [-3.78, 6.29, 29.25], [-1.88, 6.92, 27.13], [-3.77, 6.29, 25.02], [-1.89, 6.89, 22.93], [-3.75, 6.2, 20.83], [-0.63, 9.44, 31.33], [-2.52, 8.8, 29.25], [-0.62, 9.44, 27.13], [-2.52, 8.8, 25.02], [-0.66, 9.45, 22.93], [-2.55, 8.74, 20.76]], "relaxed_positions_A": [[-3.77, 3.77, 7.39], [-1.89, 5.66, 7.07], [-1.89, 5.66, 9.89], [-3.78, 3.78, 9.96], [-3.78, 3.78, 12.59], [-1.89, 5.66, 12.59], [-1.89, 5.66, 15.29], [-3.78, 3.78, 15.3], [-3.77, 3.8, 17.99], [-1.88, 5.67, 17.95], [-3.77, 7.55, 7.39], [-1.89, 9.44, 7.07], [-1.89, 9.44, 9.89], [-3.78, 7.55, 9.96], [-3.78, 7.55, 12.59], [-1.89, 9.44, 12.59], [-1.89, 9.44, 15.29], [-3.77, 7.55, 15.3], [-3.8, 7.56, 18.0], [-1.88, 9.44, 17.95], [-3.77, 11.32, 7.39], [-5.66, 5.66, 7.07], [-5.66, 5.66, 9.89], [-0.0, 0.0, 9.96], [0.0, 0.0, 12.59], [-5.66, 5.66, 12.59], [-5.66, 5.66, 15.3], [3.77, 7.55, 15.3], [-3.75, 11.32, 17.99], [-5.66, 5.66, 17.94], [0.0, 3.77, 7.39], [1.89, 5.66, 7.07], [1.89, 5.66, 9.89], [-0.0, 3.78, 9.96], [0.0, 3.78, 12.59], [1.89, 5.66, 12.59], [1.89, 5.66, 15.29], [0.0, 3.78, 15.3], [-0.01, 3.75, 17.99], [1.88, 5.67, 17.95], [0.0, 7.55, 7.39], [-1.89, 1.89, 7.07], [-1.89, 1.89, 9.89], [-0.0, 7.55, 9.96], [0.0, 7.55, 12.59], [-1.89, 1.89, 12.59], [-1.89, 1.89, 15.29], [-0.0, 7.55, 15.29], [-0.0, 7.55, 17.97], [-1.89, 1.88, 17.95], [-0.63, 3.14, 31.24], [-2.52, 2.51, 29.16], [-0.62, 3.15, 27.04], [-2.51, 2.52, 24.93], [-0.63, 3.16, 22.8], [-2.56, 2.54, 20.69], [0.63, 5.66, 31.24], [-1.26, 5.03, 29.16], [0.64, 5.66, 27.04], [-1.25, 5.03, 24.93], [0.66, 5.66, 22.84], [-1.2, 5.01, 20.69], [1.89, 8.18, 31.24], [0.0, 7.55, 29.16], [1.89, 8.18, 27.04], [0.01, 7.55, 24.94], [1.9, 8.2, 22.84], [0.01, 7.55, 20.86], [-5.66, 5.66, 31.24], [0.0, 1.25, 29.16], [-5.66, 5.66, 27.04], [0.0, 1.26, 24.93], [-5.66, 5.66, 22.86], [0.0, 1.29, 20.76], [-4.4, 8.18, 31.24], [1.26, 3.77, 29.16], [-4.4, 8.18, 27.04], [1.27, 3.78, 24.93], [-4.39, 8.18, 22.8], [1.3, 3.78, 20.76], [-3.15, 10.69, 31.24], [2.52, 6.29, 29.16], [-3.14, 10.7, 27.04], [2.53, 6.3, 24.93], [-3.15, 10.69, 22.8], [2.54, 6.34, 20.69], [-3.15, 4.4, 31.24], [-5.03, 3.77, 29.16], [-3.14, 4.4, 27.04], [-5.03, 3.77, 24.93], [-3.14, 4.39, 22.8], [-5.06, 3.77, 20.76], [-1.89, 6.92, 31.24], [-3.78, 6.29, 29.16], [-1.88, 6.92, 27.04], [-3.77, 6.29, 24.93], [-1.88, 6.9, 22.84], [-3.76, 6.26, 20.76], [-0.63, 9.44, 31.24], [-2.52, 8.81, 29.16], [-0.62, 9.44, 27.04], [-2.52, 8.81, 24.93], [-0.64, 9.44, 22.84], [-2.53, 8.76, 20.69]], "largest_force_eV_per_A": 0.048}, "run_times": ["structure search with the learned potential PET-MAD and D3 (104 atoms): 91 s on 16 vCPUs (Intel Xeon).", "r²SCAN+rVV10 relaxation of a slab in our DFT code, 2 runs (50 to 104 atoms): 85 to 874 s each on 16 vCPUs (AMD EPYC, Intel Xeon).", "r²SCAN+rVV10 single point of a slab in our DFT code, 2 runs (50 to 104 atoms): 99 to 606 s each on 16 vCPUs (AMD EPYC, Intel Xeon).", "r²SCAN+rVV10 relaxation of a slab in our DFT code (54 atoms): 43 s on 16 vCPUs (Intel Xeon).", "r²SCAN+rVV10 single point of a slab in our DFT code (54 atoms): 52 s on 16 vCPUs (Intel Xeon)."]}